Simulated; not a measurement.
{"formula": "In3AsO7", "space_group": "C222_1", "property": "Bader charges", "method": {"name": "r²SCAN, with Bader's analysis of the density", "program": "our DFT code", "known_error": "In our tests on over 100 crystals, our DFT code's and VASP's mean charges of an element differed by 0.01 e in the median, and by about 0.3 e at most, in perchlorates, where our DFT code's match a calculation with all the electrons."}, "notes": ["A Bader charge is not an oxidation state: in a salt it's usually smaller, and in an alloy it also counts how the atoms share the space.", "Our own script averages the atoms' charges, and gives any maximum of the density on a bond between two like atoms of a non-metal or metalloid to those atoms.", "The remaining notes are on the crystal's structure and ground state.", "The gap of an oxide of Zn, Cd, In or tetravalent Sn in r²SCAN is often half the real one."], "values": {"mean_charges_e": {"In": 2.01, "As": 2.92, "O": -1.28}, "mean_basin_volumes_Å3": {"In": 11.6, "As": 5.8, "O": 12.0}}, "structure": {"cell": {"a": 7.125, "b": 9.996, "c": 7.019}, "sites": [["In", "4a", 0.0196, 0, 0], ["In", "8c", 0.2379, 0.2652, 0.7522], ["As", "4a", 0.5015, 0, 0], ["O", "4b", 0, 0.1286, 0.25], ["O", "4b", 0, 0.5493, 0.25], ["O", "4b", 0, 0.86, 0.25], ["O", "8c", 0.1825, 0.3738, 0.0256], ["O", "8c", 0.1903, 0.3768, 0.4775]], "relaxed_in": "r²SCAN", "starting_structure": "a calculated one from the Alexandria database"}, "ground_state": {"method": "r²SCAN", "program": "our DFT code", "energy_above_hull_meV_per_atom": 25, "magnetic_order": "none"}, "run_times": {"this_property": ["Our DFT code, r²SCAN single point with Bader charges (22 atoms, 144 k-points): 41 s on 4 vCPUs (AMD EPYC)."]}}